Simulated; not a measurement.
{"formula": "Ti2Sb", "space_group": "I4/mmm", "property": "a calculation that gave no result", "of": {"calculation": "magnetocrystalline anisotropy", "settings": {"functional": "r2SCAN", "self-consistent": false}}, "method": {"name": "magnetocrystalline anisotropy, for the crystal as relaxed in r²SCAN", "program": "dft"}, "caution": "The crystal's structure or ground state is in some doubt; see the notes after the results.", "structure": {"cell": {"a": 3.535, "c": 8.753}, "sites": [["Ti", "4e", 0, 0, 0.3355], ["Sb", "2a", 0, 0, 0]], "relaxed_in": "r²SCAN", "starting_structure": "a calculated one from the Open Quantum Materials Database"}, "ground_state": {"method": "r²SCAN", "program": "dft", "energy_above_hull_meV_per_atom": 60, "magnetic_order": "antiferromagnetic", "kind_of_order_is_decided_in_this_method": false}, "notes_on_the_results": {"notes": ["The anisotropy is not settled, since the spins' response to spin–orbit coupling could not be solved.", "The remaining notes are on the crystal's structure and ground state.", "The crystal lies 60 meV per atom above another structure of this formula, one from our own calculations in space group Cmce.", "The magnetic order is undecided, since the lowest states are too close to rank with confidence. DFT often gives a metal weak moments that the real one lacks, so this one's may not be real."]}, "run_times": {"this_calculation": ["r²SCAN single point with force-theorem magnetic anisotropy, stopped by an error (6 atoms, 432 k-points, spin-polarised): 20 s on 16 vCPUs (Intel Xeon)."]}}